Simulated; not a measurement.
{"formula": "LiSi2O2(AsO4)", "space_group": "C2/c", "property": "Bader charges", "method": {"name": "r²SCAN, with Bader's analysis of the density", "program": "our DFT code", "known_error": "In our tests on over 100 crystals, our DFT code's and VASP's mean charges of an element differed by 0.01 e in the median, and by about 0.3 e at most, in perchlorates, where our DFT code's match a calculation with all the electrons."}, "notes": ["Sites are numbered by element in the order of the structure's list, and are given only where an element's atoms differ by 0.05 e or more.", "A Bader charge is not an oxidation state: in a salt it's usually smaller, and in an alloy it also counts how the atoms share the space.", "Our own script averages the atoms' charges, and gives any maximum of the density on a bond between two like atoms of a non-metal or metalloid to those atoms.", "The remaining notes are on the crystal's structure and ground state.", "The gap in r²SCAN is typically 20 to 30% too narrow, by our tests."], "structure": {"cell": {"a": 9.836, "b": 8.809, "c": 5.257, "beta": 107.16}, "sites": [["Li", "4e", 0, 0.1116, 0.25], ["Si", "8f", 0.2171, 0.404, 0.2373], ["As", "4e", 0, 0.7408, 0.25], ["O", "8f", 0.1077, 0.1142, 0.6562], ["O", "8f", 0.1324, 0.2486, 0.1394], ["O", "8f", 0.1763, 0.4744, 0.4916]], "relaxed_in": "r²SCAN", "starting_structure": "a calculated one from the Alexandria database"}, "values": {"mean_charges_e": {"Li": 0.91, "Si": 3.33, "As": 1.87, "O": -1.57}, "charges_of_unlike_sites_e": {"O1": -1.5, "O2": -1.54, "O3": -1.69}, "mean_basin_volumes_Å3": {"Li": 3.1, "Si": 2.8, "As": 12.9, "O": 14.5}}, "ground_state": {"method": "r²SCAN", "program": "our DFT code", "energy_above_hull_meV_per_atom": 54, "magnetic_order": "none"}, "run_times": {"this_property": ["Our DFT code, r²SCAN single point with Bader charges (20 atoms, 175 k-points): 8 s on 16 vCPUs (Intel Xeon)."]}}